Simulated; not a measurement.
{"material": "amorphous SiO₂/largely crystalline HfO₂ with an oxide layer of 50% Ba and 50% Li", "family": "dipole layers between amorphous silica and largely crystalline hafnia", "design": {"dopant": "Li", "codopant": "Ba", "share": 50}, "added_cations_1e14_per_cm2": {"Ba": 3.63, "Li": 3.63}, "method": "Learned potentials made this structure. NEP89 quenched the two films, and PET-MAD relaxed them, and then, with every mass set to 25 u, melted the middle of the stack at 5000 K, held it at 3200 K for 4.5 ps, cooled it to 1400 K in 9 ps and then to 100 K, and relaxed it. r²SCAN at 500 eV (PAW, Γ point, dipole correction) then relaxed it for up to 12 steps, towards 0.12 eV/Å. Atoms tagged 0 stayed where the potentials put them, and those tagged 2 moved as one body. The undoped stacks' and crystalline oxides' values were calculated beforehand in the DFT code, with the same PAW files. A threshold shift is the vacuum step of a blank, which is the same stack with a layer of HfO₂, less this stack's.", "check_against_measurements": "This method missed its check: for six elements, differences between mean shifts were 0.32 V off, where 0.25 was allowed and predicting no change gives 0.44. That supports a large change's direction, and not its size. The other quantities are unchecked. No measured shift was compared for Ba. No measured shift was compared for Li.", "limits": "There is no silicon channel, gate metal or fixed charge, and the layer was put at the interface by hand. The potentials have no explicit long-range electrostatics. PET-MAD's energies favour large dipoles more than r²SCAN's do, so it probably exaggerates differences between layers. The slab's free faces can set its gap. The melt's height is fixed by an assumed volume for each oxide, which the added thickness mostly repeats.", "note": "This is one small glass. Its step scatters from glass to glass by 0.6 to 1.2 V, depending on the layer, so only the mean of many is a prediction. A state's shares are as the DFT code divides it among the atoms, and another division would give other shares.", "zero_of_the_shifts": "The blank only adds HfO₂ to HfO₂, which should shift nothing, yet its vacuum step lies 0.26 ± 0.05 V from that of the stack with no layer, for an unknown cause. So the zero of these shifts is unsure by about that much, and those from the blank were mostly more negative than the measured ones.", "threshold_shift_of_all_cells_V": {"mean": -1.158, "standard_error": 0.077, "cells": 126, "mean_from_the_stack_with_no_layer": -0.893}, "r2SCAN": {"vacuum_step_hafnia_less_silica_eV": -0.598, "slab_gap_eV": 4.152, "highest_filled_state_shares": {"O": 0.95, "Si": 0.0, "Hf": 0.05, "Ba": 0.0, "Li": 0.0}, "lowest_empty_state_shares": {"O": 0.49, "Si": 0.01, "Hf": 0.41, "Ba": 0.08, "Li": 0.01}, "threshold_shift_V": -0.286, "largest_force_left_eV_per_angstrom": 0.181, "dopants": {"Ba": {"effective_coordination_number": 5.93, "oxygen_bond_angstrom": 2.73, "share_of_its_oxygens_on_Si": 0.5, "share_of_its_oxygens_on_Hf": 0.79}, "Li": {"effective_coordination_number": 3.1, "oxygen_bond_angstrom": 1.937, "share_of_its_oxygens_on_Si": 0.33, "share_of_its_oxygens_on_Hf": 0.67}}, "Si_O_Si_bridges": 39, "oxygens_on_one_Si": 17, "O_O_bonds": 0}, "structure_from_the_learned_potentials": {"cell_angstrom": [10.5, 10.5, 28.0], "elements": "O Si O O O O Si O O O Si O O Si O O Si Si Si O O Si O O O Si Si O Si O O O Si O O Si Si O O Si O Si O Si O O O O Si Si O O Si O O Si O O Si O O O O O O O Si O O O Si O O O Hf O O O O O Hf O O Hf O O Hf O O O Hf O O O Hf O O O Hf O Hf O O O O O O O O O O O Hf O O Hf Hf Hf O O Hf O O Hf Hf Hf Hf Hf Hf Hf O O O Hf Hf Hf O O O O O O Hf O O Ba Ba O Li Ba Li O Li Ba O O Li O", "tags": "01001000101100110111010010110011010010011000100000010010000101110110111111221222111211221221211221211122211212222211212222212122211111112111121211111111111111", "positions_angstrom": [[7.891, 5.193, 6.152], [9.293, 1.957, 10.39], [6.822, 0.282, 7.882], [1.609, 0.13, 7.833], [2.062, 1.076, 9.975], [0.536, 1.276, 5.711], [8.693, 3.921, 6.816], [8.406, 7.182, 7.853], [3.094, 6.785, 12.133], [0.491, 7.145, 7.746], [8.823, 4.768, 9.876], [7.841, 1.825, 9.678], [2.058, 3.404, 5.202], [9.74, 7.282, 8.792], [9.708, 6.107, 9.931], [6.866, 9.172, 10.087], [4.563, 2.6, 8.091], [2.206, 9.893, 14.139], [2.341, 5.472, 12.742], [7.342, 5.0, 10.428], [5.439, 8.671, 7.585], [6.198, 9.547, 11.578], [3.94, 5.146, 5.064], [1.858, 6.798, 5.473], [4.282, 6.943, 9.827], [4.308, 0.776, 5.762], [6.437, 4.86, 11.745], [0.662, 10.247, 14.488], [6.03, 9.64, 8.736], [7.02, 7.79, 5.679], [4.651, 10.171, 9.47], [3.492, 2.033, 12.045], [7.302, 1.797, 8.148], [10.062, 8.623, 9.598], [4.41, 7.724, 5.318], [0.564, 7.515, 6.149], [7.246, 8.612, 14.348], [9.622, 7.086, 5.522], [4.414, 2.258, 5.013], [3.702, 3.315, 11.102], [9.499, 1.223, 11.766], [1.221, 1.483, 8.635], [6.127, 2.892, 8.189], [3.434, 6.524, 5.799], [5.134, 3.918, 11.539], [3.928, 3.719, 7.136], [5.436, 10.142, 5.405], [4.317, 1.161, 7.354], [8.194, 6.815, 6.273], [3.628, 3.622, 5.547], [8.135, 2.38, 6.864], [4.77, 8.697, 11.705], [0.884, 2.815, 6.131], [3.536, 6.479, 7.409], [10.195, 1.555, 9.091], [1.424, 10.497, 6.211], [8.848, 4.271, 8.377], [2.868, 0.084, 5.474], [5.616, 8.594, 5.969], [7.255, 4.298, 12.979], [0.703, 9.109, 5.892], [5.755, 6.329, 12.014], [1.741, 5.518, 17.079], [5.581, 0.498, 11.871], [10.112, 3.799, 6.043], [3.865, 2.89, 9.539], [4.81, 6.52, 8.379], [1.507, 2.741, 7.648], [6.116, 5.855, 8.032], [7.237, 9.041, 12.706], [4.483, 7.13, 11.437], [2.338, 9.856, 12.487], [2.715, 8.516, 14.936], [3.34, 0.421, 14.76], [10.178, 0.577, 21.457], [8.431, 9.961, 21.17], [10.181, 0.703, 19.427], [6.679, 9.639, 22.982], [8.43, 7.237, 20.978], [8.426, 1.988, 20.971], [6.655, 4.785, 17.364], [2.914, 2.826, 18.092], [8.232, 3.661, 18.033], [4.928, 8.492, 22.559], [0.107, 2.972, 18.206], [8.515, 9.441, 14.904], [1.427, 8.493, 22.563], [1.427, 4.715, 21.173], [6.729, 1.037, 19.212], [4.928, 9.962, 21.168], [8.427, 3.239, 22.557], [8.303, 6.114, 17.235], [8.429, 4.712, 21.171], [2.881, 5.111, 14.231], [8.335, 7.394, 18.83], [3.179, 1.946, 22.926], [3.183, 7.198, 22.935], [2.512, 4.352, 11.537], [6.678, 5.826, 21.462], [3.188, 0.607, 19.365], [3.564, 0.253, 11.121], [5.043, 0.674, 17.014], [4.926, 4.714, 21.171], [6.675, 7.198, 22.93], [6.677, 1.947, 22.924], [5.264, 3.617, 18.296], [3.332, 6.014, 19.352], [4.924, 7.239, 20.975], [1.162, 0.105, 17.255], [4.926, 1.988, 20.971], [10.174, 1.945, 22.929], [1.427, 9.963, 21.17], [3.178, 0.577, 21.456], [1.425, 7.241, 20.98], [5.862, 9.12, 15.056], [8.633, 1.791, 18.709], [8.429, 8.491, 22.561], [1.25, 6.258, 15.211], [3.177, 9.639, 22.983], [1.424, 1.99, 20.973], [4.926, 3.239, 22.556], [10.18, 9.638, 22.986], [10.175, 7.196, 22.939], [9.998, 9.802, 16.252], [10.177, 5.829, 21.464], [9.988, 4.78, 17.634], [1.426, 3.241, 22.559], [6.68, 0.576, 21.455], [3.177, 5.829, 21.463], [5.082, 7.364, 18.838], [6.401, 4.098, 15.615], [10.195, 5.016, 15.593], [6.668, 8.525, 18.514], [3.442, 4.76, 17.878], [4.237, 9.567, 16.047], [4.798, 1.704, 18.706], [6.677, 4.387, 22.984], [8.672, 0.698, 17.09], [9.479, 8.701, 17.944], [4.94, 6.024, 17.255], [0.178, 7.785, 15.784], [10.177, 4.386, 22.987], [1.434, 1.475, 18.647], [3.176, 4.387, 22.986], [6.664, 6.026, 19.327], [9.635, 3.557, 13.425], [1.454, 8.15, 18.609], [9.534, 3.579, 10.748], [6.936, 10.24, 17.644], [5.153, 2.349, 14.192], [6.708, 5.463, 14.381], [3.901, 8.562, 17.751], [8.941, 6.843, 15.615], [9.972, 9.252, 12.186], [0.804, 5.888, 13.13], [10.058, 6.04, 19.215], [1.129, 9.074, 8.836], [7.514, 7.061, 14.483]]}, "structure_after_r2SCAN": {"cell_angstrom": [10.5, 10.5, 28.0], "elements": "O Si O O O O Si O O O Si O O Si O O Si Si Si O O Si O O O Si Si O Si O O O Si O O Si Si O O Si O Si O Si O O O O Si Si O O Si O O Si O O Si O O O O O O O Si O O O Si O O O Hf O O O O O Hf O O Hf O O Hf O O O Hf O O O Hf O O O Hf O Hf O O O O O O O O O O O Hf O O Hf Hf Hf O O Hf O O Hf Hf Hf Hf Hf Hf Hf O O O Hf Hf Hf O O O O O O Hf O O Ba Ba O Li Ba Li O Li Ba O O Li O", "tags": "01001000101100110111010010110011010010011000100000010010000101110110111111221222111211221221211221211122211212222211212222212122211111112111121211111111111111", "positions_angstrom": [[7.891, 5.193, 6.152], [9.283, 1.966, 10.396], [6.822, 0.282, 7.882], [1.609, 0.13, 7.833], [2.015, 1.027, 10.011], [0.536, 1.276, 5.711], [8.693, 3.921, 6.816], [8.406, 7.182, 7.853], [3.051, 6.791, 11.765], [0.491, 7.145, 7.746], [8.882, 4.794, 9.871], [7.836, 1.83, 9.675], [2.058, 3.404, 5.202], [9.74, 7.282, 8.792], [9.829, 6.089, 9.894], [6.89, 9.126, 10.028], [4.563, 2.6, 8.091], [2.513, 9.687, 13.972], [2.375, 5.464, 12.437], [7.446, 5.202, 10.431], [5.439, 8.671, 7.585], [6.326, 9.485, 11.557], [3.94, 5.146, 5.064], [1.858, 6.798, 5.473], [4.519, 7.15, 9.724], [4.308, 0.776, 5.762], [6.321, 4.905, 11.537], [0.979, 10.026, 14.352], [6.03, 9.64, 8.736], [7.02, 7.79, 5.679], [4.673, 10.193, 9.456], [3.768, 2.164, 11.998], [7.302, 1.797, 8.148], [10.046, 8.645, 9.56], [4.41, 7.724, 5.318], [0.564, 7.515, 6.149], [7.587, 8.266, 14.134], [9.622, 7.086, 5.522], [4.414, 2.258, 5.013], [3.696, 3.372, 10.941], [9.45, 1.222, 11.774], [1.221, 1.483, 8.635], [6.127, 2.892, 8.189], [3.434, 6.524, 5.799], [5.001, 4.283, 10.859], [3.928, 3.719, 7.136], [5.436, 10.142, 5.405], [4.317, 1.161, 7.354], [8.194, 6.815, 6.273], [3.628, 3.622, 5.547], [8.135, 2.38, 6.864], [4.869, 8.715, 11.742], [0.884, 2.815, 6.131], [3.536, 6.479, 7.409], [10.194, 1.572, 9.094], [1.424, 10.497, 6.211], [8.848, 4.271, 8.377], [2.868, 0.084, 5.474], [5.616, 8.594, 5.969], [6.849, 4.031, 12.742], [0.703, 9.109, 5.892], [5.736, 6.356, 12.032], [2.257, 5.226, 16.789], [5.785, 0.465, 11.858], [10.112, 3.799, 6.043], [3.77, 2.665, 9.479], [4.88, 6.589, 8.288], [1.507, 2.741, 7.648], [6.118, 5.836, 7.879], [7.439, 8.899, 12.576], [4.535, 7.187, 11.346], [2.518, 9.807, 12.326], [3.033, 8.265, 14.667], [3.689, 0.166, 14.572], [10.693, 0.232, 21.163], [8.946, 9.616, 20.876], [10.677, 0.394, 19.137], [7.194, 9.294, 22.688], [8.944, 6.892, 20.684], [8.941, 1.643, 20.676], [7.214, 4.473, 17.086], [3.419, 2.518, 17.847], [8.751, 3.39, 17.865], [5.442, 8.147, 22.265], [0.61, 2.632, 17.864], [8.856, 9.078, 14.724], [1.942, 8.148, 22.269], [1.942, 4.37, 20.878], [7.223, 0.71, 18.926], [5.442, 9.617, 20.873], [8.942, 2.894, 22.262], [8.803, 5.845, 16.977], [8.943, 4.368, 20.876], [3.151, 5.098, 13.817], [8.821, 7.092, 18.573], [3.694, 1.601, 22.632], [3.697, 6.853, 22.641], [2.409, 4.294, 11.285], [7.193, 5.481, 21.167], [3.694, 0.269, 19.068], [3.673, 0.36, 11.065], [5.505, 0.336, 16.728], [5.44, 4.369, 20.877], [7.189, 6.853, 22.636], [7.192, 1.602, 22.63], [5.779, 3.242, 17.845], [3.869, 5.646, 19.054], [5.439, 6.894, 20.681], [1.649, -0.243, 17.005], [5.44, 1.643, 20.676], [10.689, 1.6, 22.635], [1.942, 9.618, 20.876], [3.692, 0.232, 21.161], [1.939, 6.896, 20.686], [6.204, 8.658, 14.904], [9.13, 1.489, 18.45], [8.944, 8.146, 22.267], [1.644, 6.064, 14.99], [3.691, 9.294, 22.689], [1.939, 1.645, 20.679], [5.441, 2.894, 22.262], [10.694, 9.293, 22.692], [10.69, 6.851, 22.644], [10.396, 9.516, 16.071], [10.692, 5.484, 21.17], [10.496, 4.472, 17.395], [1.941, 2.896, 22.264], [7.194, 0.231, 21.161], [3.691, 5.484, 21.169], [5.58, 7.011, 18.538], [7.265, 3.785, 15.305], [10.636, 4.758, 15.392], [7.137, 8.189, 18.226], [3.942, 4.44, 17.554], [4.6, 9.254, 15.822], [5.298, 1.377, 18.423], [7.192, 4.042, 22.69], [9.091, 0.454, 16.792], [9.938, 8.472, 17.808], [5.468, 5.675, 16.908], [0.558, 7.533, 15.664], [10.692, 4.041, 22.692], [1.931, 1.154, 18.368], [3.69, 4.042, 22.692], [7.15, 5.682, 19.035], [9.356, 3.57, 13.485], [1.92, 7.838, 18.352], [9.514, 3.581, 10.754], [7.37, 9.934, 17.36], [5.581, 2.01, 14.041], [6.744, 5.299, 14.192], [4.339, 8.186, 17.476], [9.354, 6.556, 15.329], [10.176, 9.284, 12.104], [0.917, 5.89, 12.996], [10.575, 5.736, 18.949], [1.157, 9.057, 8.845], [7.908, 6.708, 14.126]]}, "run_times": ["melt and quench of 2 cells with the learned potential PET-MAD, 64 runs (158 atoms): 1,966 to 4,964 s each on 4 vCPUs (AMD EPYC, Intel Xeon).", "r²SCAN relaxation, 126 runs (158 atoms): 101 to 1,729 s each on 16 vCPUs (AMD EPYC, Intel Xeon).", "HSE06 single point, 4 runs (158 atoms): 410 to 620 s each on 16 vCPUs (AMD EPYC)."]}